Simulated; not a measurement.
{"formula": "Y2PtGe6", "space_group": "Amm2", "property": "orbital make-up of the electronic states", "method": {"name": "r²SCAN, with Löwdin's projections of the states", "program": "our DFT code", "known_error": "In our tests on 61 crystals, our DFT code and VASP agreed within 0.05 eV on a centre and 1 point on a share nine times in ten, but another choice of orbitals often changes a share by 10 to 60% of itself, and typically moves a centre by 0.1 eV, or by 0.3 for an early metal's d and 0.7 for a metal's p."}, "notes": ["Our DFT code projects the states on free atoms' orbitals, made orthogonal by Löwdin's method, and our own script averages over energy, so counts and shares are approximate.", "A shell's centre is the mean energy of the middle 80% of its filled states, over all its element's atoms, and its marks are the means around their 10% and 90% points. Its count includes its share of the bonds, so a formally empty shell has one too.", "Energies are from the Fermi level, and states are counted down to −12 eV, or −17 for Y 4d, Ge 4s and Ge 4p. A shell may have gaps between its marks, so its centre is a mean and needn't be a level. Weight in a distant band can pull a mark far out, and the centre too.", "Densities of states are of both spins, and are converged to about 5%, except beside narrow peaks and in dips. Those at the Fermi level are averaged over about 0.1 eV, so beside a steep edge they take in its tail.", "The rest of the states lies in shells that aren't named, such as most elements' outer s, or in no orbital, as between the atoms. Most metals' empty p shells aren't projected on, so their neighbours' counts and shares take in part of that weight.", "The d shell of Y is wide enough to take in part of the neighbours' states, so its weight in the filled states and at the Fermi level can be too high.", "These states are calculated without spin–orbit coupling, which would split Pt 5d."], "caution": "The crystal's structure or ground state is in some doubt; see the notes after the results.", "values": {"filled_shells": {"Y 4d": {"electrons_per_atom": 2.2, "centre_eV": -2.81, "lower_mark_eV": -8.4, "upper_mark_eV": -0.5}, "Pt 5d": {"electrons_per_atom": 8.9, "centre_eV": -4.5, "lower_mark_eV": -6.5, "upper_mark_eV": -2.1}, "Ge 4s": {"electrons_per_atom": 1.4, "centre_eV": -8.8, "lower_mark_eV": -11.6, "upper_mark_eV": -3.6}, "Ge 4p": {"electrons_per_atom": 2.7, "centre_eV": -3.51, "lower_mark_eV": -8.5, "upper_mark_eV": -0.9}}, "states_at_the_fermi_level_per_eV_per_atom": 0.23, "mean_states_per_eV_per_atom_in_ranges_from_the_fermi_level": {"−1.5 to 0 eV": 0.4, "−0.3 to 0 eV": 0.22, "0 to 0.3 eV": 0.28, "0 to 1.5 eV": 0.31}, "shares_at_the_fermi_level_percent": {"Ge 4p": 51, "Y 4d": 30, "Ge 4s": 9, "Pt 5d": 6, "the rest": 5}, "states_at_the_fermi_level_per_eV_per_atom_of_its_element": {"Y 4d": 0.31, "Pt 5d": 0.12, "Ge 4s": 0.03, "Ge 4p": 0.18}}, "structure": {"cell": {"a": 4.097, "b": 4.036, "c": 21.906}, "sites": [["Y", "2a", 0, 0, 0], ["Y", "2a", 0, 0, 0.3367], ["Pt", "2b", 0.5, 0, 0.5574], ["Ge", "2a", 0, 0, 0.622], ["Ge", "2a", 0, 0, 0.7346], ["Ge", "2b", 0.5, 0, 0.1231], ["Ge", "2b", 0.5, 0, 0.236], ["Ge", "2b", 0.5, 0, 0.4472], ["Ge", "2b", 0.5, 0, 0.8779]], "relaxed_in": "r²SCAN", "starting_structure": "a calculated one from the Alexandria database"}, "ground_state": {"method": "r²SCAN", "program": "our DFT code", "energy_above_hull_meV_per_atom": 94, "magnetic_order": "none"}, "notes_on_the_results": {"notes": ["Within 1.5 eV of the Fermi level the density of states, per eV and atom and averaged over about 0.1 eV, is highest (0.55) at −0.95 eV. Within 1.5 eV of the Fermi level it is lowest (0.20) at −0.15 eV.", "The remaining notes are on the crystal's structure and ground state.", "The crystal lies 94 meV per atom above another structure of this formula, one built by analogy with a form of Dy₂PdGe₆, in space group Cmce."]}, "run_times": {"this_property": ["Our DFT code, r²SCAN single point with density of states (9 atoms, 9×9×9 k-mesh, 4,624-point k-mesh for the density of states): 2.5 min on 16 vCPUs (Intel Xeon)."]}}